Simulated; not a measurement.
{"formula": "MoAl5", "space_group": "R-3c", "property": "surface energy and work function", "of": {"face": "(0 1 -1 2)", "termination": "half a plane of Al, with Al at 0.65 Å and Al at 1.39 Å beneath it as cut"}, "method": {"name": "r²SCAN on a slab", "program": "dft", "known_error": "In our r²SCAN tests, work functions were 0.2 eV too low on average and up to 0.7 (37 faces of 16 crystals), and five elements' mean surface energies within 21% of measurement; compounds' are untested."}, "notes": ["The surface stress is rough: in our test on one face of a metal, it went from 0.8 to 1.9 N/m with the mesh and the thickness.", "The cut leaves half of one plane on each side, and a face that ends in a whole plane can have very different values.", "The cut breaks 44.4 Al–Al (2.71 to 2.92 Å) and 13.3 Mo–Al (2.71 to 2.83 Å) bonds per nm², for the two new faces together.", "The slab is bare and stoichiometric. A learned potential (PET-OMat) chose its cut and starting positions, from which r²SCAN relaxed it. A reconstruction may have been missed, and no other thickness was tried.", "The remaining notes are on the crystal's structure and ground state.", "A real form can lie above another if it is made at high pressure or temperature. DFT can also misrank two forms, as r²SCAN puts rutile above anatase, and hcp Co above bcc."], "caution": "The crystal's structure or ground state is in some doubt; see the notes after the results.", "values": {"surface_energy_J_per_m2": 1.41, "work_function_eV": 4.17, "tensile_surface_stress_averaged_over_directions_N_per_m": 1.1, "outer_atoms_move_out_from_slab_middle_A": {"Al": -0.14}}, "structure": {"cell": {"a": 4.904, "c": 26.196}, "sites": [["Mo", "6b", 0, 0, 0], ["Al", "12c", 0, 0, 0.169], ["Al", "18e", 0.344, 0, 0.25]], "relaxed_in": "r²SCAN", "starting_structure": "a measured one from the Crystallography Open Database", "slab": {"atoms": 72, "thickness_A": 12.1, "surface_cell": {"a": 4.9, "b": 18.36, "gamma": 90.0}}}, "ground_state": {"method": "r²SCAN", "program": "dft", "energy_above_hull_meV_per_atom": 8, "magnetic_order": "none"}, "notes_on_the_results": {"notes": ["Another cut of this face gives 1.41 J/m², as the mean of its two sides.", "The remaining notes are on the crystal's structure and ground state.", "The crystal lies 8 meV per atom above another structure of this formula, a measured one (COD 1522874) in space group P6_322."]}, "run_times": {"this_property": ["The learned potential PET-OMat, first guess at the structure, which DFT may not use (12 atoms): 8 s on 4 vCPUs (AMD EPYC).", "The learned potential PET-OMat, screening and relaxations of candidate slabs, 3 runs (at most 112 atoms): from 61 s (1 face) to 3.5 min (14 faces) on 16 vCPUs (AMD EPYC), summing to 5.6 min.", "r²SCAN relaxation in a fixed cell, 5 runs (cell with vacuum): from 14 s (24 atoms, 64 k-points, 4 steps) to 64 s (72 atoms, 16 k-points, 6 steps) on 16 vCPUs (AMD EPYC), summing to 3.8 min.", "r²SCAN single point, 9 runs: from 11 s (24 atoms, 144 k-points, cell with vacuum) to 58 s (36 atoms, 72 k-points, cell with vacuum) on 16 vCPUs (AMD EPYC), summing to 5.1 min.", "Together these used 3.9 vCPU-hours.", "These runs were for 5 cuts of its faces together."]}}